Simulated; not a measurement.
{"property": "XPS core-level shifts at a defect", "host": "zinc-blende InP", "formula": "InP", "space_group": "F-43m", "defect": "Be on a site of In next to Se on a site of P", "symbol": "Be_In–Se_P(0)", "charge": 0, "series": ["Core-level shifts of Be in zinc-blende InP", "Core-level shifts of Se in zinc-blende InP", "Core-level shifts of the host's atoms around a guest on a site of In next to Se on a site of P in zinc-blende InP"], "method": "Every value is calculated by DFT, and not measured, in the plane-wave PAW program VASP 6.6.1. The cell has 216 sites, on a lattice from r²SCAN in our DFT code, with one mean-value k-point, a cutoff of 320 eV and the PAW files Be_GW, In, P_GW and Se_GW. The In that gets a hole has In_d instead, whose d shell is in the valence, both with the hole and without, but not in the relaxation or the table of atoms. The start is the lowest state of this charge in an earlier search of many sites, shapes and spins, in r²SCAN and HSE06. Its relaxation is in the meta-GGA r²SCAN, as a closed shell. That state's bonds, charges and core levels are used to choose at most three atoms, within 5.5 Å of the defect. On that structure, r²SCAN, the screened hybrid HSE06 and the GGA PBEsol give each one's binding energy as the difference of two total energies (ΔSCF), without and with a whole core hole. Its electron leaves the cell, the valence electrons relax, and the atoms and the other core electrons are held. The hole has no spin, and there is no spin–orbit coupling. Such an energy holds a constant of the PAW file, so only its shift is given, from a reference in the same supercell. Our own code aligns each cell with the perfect one by its far atoms' core levels, and takes out the potential of a charged defect's images, as Kumagai and Oba's point charges (Phys. Rev. B 89, 195205) in the crystal's calculated static permittivity. Bader charges are from critic2, with the smooth valence density summed in the whole density's basins, so they can differ from all-electron ones. The warm-ups start from neutral atoms' density, which in a charged cell draws a harmless warning from VASP's mixer (BRMIX).", "definitions": "A positive shift is to a higher binding energy. It's that between two peaks of one sample, with one Fermi level, in the limit of few defects. A defect that moves the Fermi level also moves all the peaks together, which isn't counted. A charged defect's own potential is counted, with no screening by free carriers or by a nearby defect of the other sign. The initial-state part is from the Kohn–Sham core level in the ground state, and the screening part is the rest, which is negative where the electrons screen the hole better than at the reference. The final state is the one that an SCF with a closed shell reached, and there are no satellites, widths or intensities. Few atoms lie beside a dilute defect, so a shift doesn't show that its peak could be seen. A small v is a vacancy.", "lab_check": "This method missed its lab check, whose mark was a mean miss of 25%. On 36 shifts of a host's atom with one or two known bonds changed, r²SCAN's mean miss was 0.63 eV, or 56% of the measured shifts' mean size (59% in HSE06 and 52% in PBEsol). Of the 34 that were measured at 0.3 eV or more, it gave 33 the right sign and 1 almost no shift, but it gave the smaller shift of Si–H in silicon the wrong sign. All are lines of O, C, Si, Ge or As, so no metal's line was checked, and none was measured at a lone defect in a bulk crystal. They are of the same bond at a surface, at an interface or in a film, where its strain, screening and charge differ. Our shift was too large in 13 of the 14 where our defect was charged (mostly O–H), and too small in 15 of the 22 where it was neutral. On 6 shifts between two forms of a guest, mostly in heavily doped or implanted samples, r²SCAN's mean miss was 2.55 eV (89%), with every sign right. Most of that miss is from two shifts in SiO₂ between forms of opposite charge, which it made about 2.5 times too large.", "known_error": "In our tests in r²SCAN, a cell about twice as large moved 35 shifts at 16 charged defects by a mean 0.02 eV (1.5% of their mean size) and at most 0.08, and 12 shifts at 6 neutral ones by a mean 0.04 eV (6%) and at most 0.15, at a deep defect in silicon. A cutoff of 600 eV with harder PAW files for the light elements moved 20 shifts by a mean 0.01 eV (0.7%). Like atoms' core levels in the perfect cells differ by up to 0.04 eV, and mostly by under 0.01, so a shift of under 0.1 eV means little. Searching 61 defects again, with three times the random moves, found a lower state at 7 of their 183 stable charges (4%).", "notes": ["With one k-point, atoms that should be alike beside a deep defect in silicon can differ in their places and shifts, and the most shifted of them is the one given. This host's narrow gap probably gives it the same error.", "For Be 1s, r²SCAN's initial-state shifts are rough, and so are its screening parts. The whole shifts aren't affected."], "lines": [{"line": "Be 1s", "atom": "Be1", "which": "the defect's own Be", "neighbours_in_r²SCAN": "3 P at 2.21 Å and 1 Se at 2.47 Å", "Bader_charge_in_r²SCAN_e": 1.57, "against": "the line of Be_In(-1) in the same crystal", "shift_eV": {"r²SCAN": 0.65, "HSE06": 0.67, "PBEsol": 0.6}, "agreement_between_methods": "The three methods agree on the sign. They span 0.07 eV, or 11% of their mean size.", "alignment_and_images_included_in_r²SCAN_eV": 0.18, "reference_sites_in_r²SCAN": [{"neighbours": "4 P at 2.24 Å", "Bader_charge_e": 1.57}]}, {"line": "Se 3d", "atom": "Se2", "which": "the defect's own Se", "neighbours_in_r²SCAN": "1 Be at 2.47 Å and 3 In at 2.71 Å", "Bader_charge_in_r²SCAN_e": -0.87, "against": "the line of Se_P(+1) in the same crystal", "shift_eV": {"r²SCAN": -0.33, "HSE06": -0.34, "PBEsol": -0.29}, "agreement_between_methods": "The three methods agree on the sign. They span 0.05 eV, or 16% of their mean size.", "parts_in_r²SCAN_eV": {"initial_state": -0.34, "screening": 0.01}, "alignment_and_images_included_in_r²SCAN_eV": -0.21, "reference_sites_in_r²SCAN": [{"neighbours": "4 In at 2.72 to 2.73 Å", "Bader_charge_e": -0.77}]}, {"line": "In 3d", "atom": "In8", "which": "the In whose bonds the defect changes most, or one of several such, which is on or near a site of its own, 2.7 Å from the nearest part of the defect", "neighbours_in_r²SCAN": "3 P at 2.54 to 2.55 Å and 1 Se at 2.71 Å", "Bader_charge_in_r²SCAN_e": 0.85, "against": "the line of In in the perfect crystal", "shift_eV": {"r²SCAN": 0.28, "HSE06": 0.29, "PBEsol": 0.24}, "agreement_between_methods": "The three methods agree on the sign. They span 0.05 eV, or 19% of their mean size.", "parts_in_r²SCAN_eV": {"initial_state": 0.25, "screening": 0.03}, "alignment_and_images_included_in_r²SCAN_eV": -0.03, "reference_sites_in_r²SCAN": [{"neighbours": "4 P at 2.56 Å", "Bader_charge_e": 0.82}]}], "structure_in_r²SCAN": {"shape": "One Be lies on a 4-fold site of In, with 3 P at 2.21 Å and 1 Se at 2.47 Å. One Se lies on a 4-fold site of P, with 1 Be at 2.47 Å and 3 In at 2.71 Å. Those two atoms are 2.47 Å apart.", "largest_force_eV_per_Å": 0.03, "triplet_above_the_closed_shell_at_this_structure_and_k_point_eV": 1.69, "references": {"Be_In(-1)": "One Be lies on a 4-fold site of In, with 4 P at 2.24 Å.", "Se_P(+1)": "One Se lies on a 4-fold site of P, with 4 In at 2.72 to 2.73 Å."}, "primitive_cell_Å": ["2.9534 -2.9534 0.0000", "-2.9534 0.0000 -2.9533", "2.9534 2.9534 0.0000"], "supercell_matrix": [[-3, -6, -3], [-3, 0, 3], [-3, 0, -3]], "nearest_image_Å": 17.7}, "run_times": ["r²SCAN relaxation in VASP, with core levels and a triplet's single point, 3 runs (216 atoms): 1,440 to 1,553 s each on 16 vCPUs (AMD EPYC, Intel Xeon).", "r²SCAN relaxation of the perfect cell in VASP, with core levels (216 atoms): 286 s on 16 vCPUs (Intel Xeon).", "r²SCAN single point in VASP, and its Bader charges in critic2, 4 runs (216 atoms): 412 to 560 s each on 16 vCPUs (AMD EPYC, Intel Xeon).", "r²SCAN single points without a core hole and with each, in VASP, from a semilocal warm-up, 6 runs (216 atoms): 718 to 1,102 s each on 16 vCPUs (AMD EPYC, Intel Xeon).", "HSE06 single point without a core hole, in VASP, from a semilocal warm-up, 6 runs (216 atoms): 1,864 to 2,908 s each on 16 vCPUs (AMD EPYC, Intel Xeon).", "HSE06 single point with a core hole, in VASP, from a semilocal warm-up, 7 runs (216 atoms): 1,479 to 2,738 s each on 16 vCPUs (AMD EPYC, Intel Xeon).", "PBEsol single points without a core hole and with each, in VASP, from a semilocal warm-up, 6 runs (216 atoms): 291 to 674 s each on 16 vCPUs (AMD EPYC, Intel Xeon).", "PBEsol single point without a core hole, in VASP, from a semilocal warm-up (216 atoms): 126 s on 16 vCPUs (Intel Xeon)."]}